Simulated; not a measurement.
{"formula": "Cr2Pd6Cu", "space_group": "Fmmm", "property": "barrier to an atom's migration", "of": {"atom": "Pd", "mechanism": "vacancy", "path": "the easiest"}, "method": {"name": "r²SCAN in a supercell, on paths from nudged elastic bands in the learned potential PET-OMat", "program": "The DFT code, with UPET 0.3.1 and ASE 3.30 for the paths", "known_error": "For vacancies in eight pure metals in our tests, plain r²SCAN missed measured barriers by 0.12 eV on average."}, "notes": ["The barrier is the least energy, above the lowest form of one isolated vacancy, at which the hops that were found join into an endless path. The energy to make the vacancy, its binding to other defects, and zero-point motion are left out.", "The supercell has 72 atoms and repeats every 11.2 Å, with the crystal's lattice held. The vacancy is neutral, since the crystal is a metal.", "The potential's own values and the size corrections come from structures that the learned potential PET-OMat relaxed and DFT didn't. The potential was trained on PBE.", "Each energy has its own size correction, for the strain between the defect and its periodic copies, which the potential finds in a cell of 288 atoms.", "The limiting hop is that of DFT's path, and needn't be the one that sets the potential's own barrier.", "An element's sites are numbered in the order in which the structure lists them.", "Fixed settings of the search for hops, unless a run says otherwise: BFGS relaxes the defect's forms to 0.015 eV/Å or for 150 steps, whichever comes first. A band starts with 5 to 9 images between its ends, and has springs of 1 eV/Å² and the improved tangent. FIRE moves it to 0.3 eV/Å or for 25 steps, and then, with its top image climbing and looser limits for the others, to 0.04 eV/Å or for 80 steps. A band that passes a resting place is split there. A top image that hasn't settled is then moved on its own, by BFGS. A hop is given up if its ends relax to other places, if over 0.12 eV/Å is left on its top image, or if an atom jumps over 2.2 Å between images. In a larger cell BFGS relaxes each form and saddle to 0.01 eV/Å or for 110 steps, with a saddle kept from moving along its band. Any band still running 120 minutes into the search is stopped, and so is any relaxation at 180 minutes.", "Fixed settings of DFT's correction of a hop: it takes up to 10 quasi-Newton steps, which start from the potential's force constants and move no atom over 0.2 Å. They end once the next is predicted to change the energy by under 0.02 eV, or 0.06 after the last that is allowed, and that change is added. A saddle whose first forces reach 0.15 eV/Å (rms) is also tested by a step off it.", "The remaining notes are on the crystal's structure and ground state.", "r²SCAN puts the magnetic metals Cr, Fe and Co too low in energy beside many of their compounds, so one that has been made can seem unstable, most of all where that element is among its competing phases.", "r²SCAN can give a metal moments that are too large, or that the real one lacks, and can choose the wrong order."], "caution": "Some of these results are doubtful; see the notes after them.", "structure": {"cell": {"a": 3.916, "b": 11.231, "c": 11.724}, "sites": [["Cr", "8i", 0, 0, 0.3356], ["Pd", "8h", 0, 0.3403, 0], ["Pd", "16m", 0, 0.1596, 0.1662], ["Cu", "4a", 0, 0, 0]], "relaxed_in": "r²SCAN", "starting_structure": "a calculated one from the Alexandria database"}, "values": {"barrier_eV": 1.06, "path_crosses_the_crystal": "along a", "hops_calculated_in_DFT": [{"between": "Pd1 and Pd2", "length_Å": 2.76, "direction": "in the ac plane", "saddle_above_the_lowest_form_eV": 1.06}, {"between": "Pd2 and Pd2", "length_Å": 2.77, "direction": "in the ac plane", "saddle_above_the_lowest_form_eV": 1.11}, {"between": "Pd1 and Pd1", "length_Å": 2.82, "direction": "in the ab plane", "saddle_above_the_lowest_form_eV": 1.28}], "energy_above_the_lowest_form_eV": {"Pd1": 0.0, "Pd2": 0.0}, "neighbours_of_the_moving_atom": {"at_the_limiting_saddle": "1 Cr at 2.40 Å and 1 Cu at 2.44 Å", "nearest_other_atom_there": "Pd at 2.62 Å", "nearest_Cr_there_had_they_not_moved": "2.25 Å", "nearest_Cr_when_it_is_on_its_lattice_site": "3 at 2.66 Å"}, "size_correction_in_the_barrier_eV": 0.01, "by_the_learned_potential_alone": {"barrier_eV": 0.93, "energies_along_the_limiting_hop_without_size_correction_eV": [0.0, 0.28, 0.79, 1.04, 0.76, 0.26, 0.04], "limiting_hop_bows_by_Å": 0.0}}, "ground_state": {"method": "r²SCAN", "program": "dft", "energy_above_hull_meV_per_atom": 10, "magnetic_order": "antiferromagnetic"}, "notes_on_the_results": {"notes": ["As the potential relaxes it, without DFT, the vacancy is lowest at Pd1. It is 0.04 eV higher at Pd2.", "For the lowest vacancy and 1 of the other saddles, DFT's energy is that of a structure which the potential relaxed and DFT didn't, since DFT's forces on it were already small. Only hops between Pd's own sites were tried, though in an alloy a path through another element's may be lower.", "The supercell's net moment is 0.4 μB with the vacancy at rest, and 0.2 at the saddle. Each was started from one pattern of spins, and other states of the spins or orbitals, which weren't searched, could shift the barrier.", "On the potential's vacancy and saddle, r²SCAN found forces of 0.05 eV/Å (rms). Relaxing the saddle in r²SCAN moved atoms by up to 0.05 Å. That took 1 step for the saddle.", "By the potential alone, on structures that it relaxed and with its size corrections, joining hops into one network in the ac plane takes 0.12 eV more than its own easiest path.", "No barrier is given for all three directions, since the lowest path that was found between Pd's own sites needs a hop of 3.58 Å, while Cr's lie 2.63 Å from them, so that a cycle of jumps through those, which isn't tried, may be lower.", "To the potential this lattice is squeezed, with a mean pressure of 2.8 GPa, which can shift its own values. PET-OMat takes no spins as input, and learned mostly from parallel ones.", "In the supercell the potential has 0.93 eV for the saddle that limits its own easiest path, and on the same structures, with no atom moved, a second potential, MACE-MPA-0, has 0.96 eV.", "The search follows a limited number of forms and hops, and can miss a lower path. Of 14 candidate hops, 8 were followed to a saddle."]}, "run_times": {"this_property": ["The learned potential PET-OMat, relaxations and nudged elastic bands for a vacancy's hops (71 atoms, at least 8 paths, minima and saddles relaxed again with 287 atoms): 2.1 min on 16 vCPUs (AMD EPYC).", "The learned potential PET-OMat, finite-difference Hessian to precondition DFT's steps, 5 runs (71 atoms): 35 to 44 s each on 4 vCPUs (AMD EPYC), summing to 3.4 min.", "r²SCAN single point, 4 runs (71 atoms, 72 k-points, spin-polarised): 16 to 98 min each on 16 vCPUs, summing to 4.5 h.", "r²SCAN single point, 4 runs (71 atoms, 72 k-points, spin-polarised): 38 to 46 min each on 32 vCPUs, summing to 2.8 h.", "Together these used 161 vCPU-hours."]}}